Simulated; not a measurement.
{"series": "Crystals of M(C5H15N2Si)2(NHtBu)(NtBu) (C5H15N2Si is CN(C)[N-][Si](C)(C)C; NHtBu is CC(C)(C)[NH-]; NtBu is CC(C)(C)[N-2])", "what_changes": "the metal M, or the crystal's form", "about": "These values are gathered from the members' own records, and the series may have further members that aren't given here. A pair of members is compared in the methods that have both. The methods disagree on it if two put it in opposite orders, each by more than any stated margin, and it's otherwise too close to tell if one is within that margin. Signs are counted likewise. A percentage is null where the mean size is within the margin. Agreement between methods doesn't show that they're right.", "quantities": [{"quantity": "the static energy of sublimation, in kJ/mol", "methods_and_checks": ["Plane-wave PAW DFT in VASP 6.6.1, at 520 eV, without spin–orbit coupling. rev-vdW-DF2 relaxed the crystal, with its cell and in its starting symmetry unless a mode at Γ proved clearly unstable, and the free molecule. r²SCAN-D4, r²SCAN+rVV10 and, in all but the dearest crystals, PBE0-D4 are single points on those structures. The compound is taken to stay this crystal and to evaporate whole: melting, other crystal forms, the loss of a ligand and decomposition weren't calculated, so a value doesn't show that it can be sublimed. In a check against measurements, rev-vdW-DF2 met our marks for enthalpies and temperatures, but missed our mark for changes between like compounds. They're mostly halides, carbonyls, cyclopentadienyls and β-diketonates, with no amide or alkoxide. Some vibrations, single points and gases' shapes were redone after its first scores. On 69 measured crystals the enthalpy's mean error was 13% in rev-vdW-DF2, 13% in r²SCAN-D4, 19% in r²SCAN+rVV10 and 11% in PBE0-D4, with biases of +8%, +3%, +17% and +3%. Part of that is the measurements', as two of one compound differ by 13% on average, in the 39 that have several. In rev-vdW-DF2 the change between 92 like pairs was off by 14 kJ/mol (81% of its mean size), with the right sign in 40 of the 53 changes of 10 kJ/mol or more. On 29, the kelvins at which a measured pressure is reached were off by 8%, 12%, 8% and 12%, in that order of methods, and the pressures by a mean 1.0, 1.6, 1.0 and 1.7 powers of ten. For the 16 metal-organics, hypothetical packings included, log10 of the calculated pressure over the measured one averaged +1.2, +1.9, +0.1 and +2.4, and 9 M(acac)3's entropies of sublimation were 12 to 20% too high, which r²SCAN+rVV10's high enthalpies offset. Hypothetical packings were off by 24% in 25 enthalpies and 15% in 6 temperatures, in rev-vdW-DF2. The worst temperature, ZrBr4's, was off by -44%."], "members": [{"member": "Nb(C5H15N2Si)2(NHtBu)(NtBu) in P2_1/c, COD 4333214", "rev-vdW-DF2": 131.5, "r²SCAN-D4": 113.0, "r²SCAN+rVV10": 132.9, "PBE0-D4": 107.8}, {"member": "Ta(C5H15N2Si)2(NHtBu)(NtBu) in P2_1/c, hypothetical, packed as its analogue in COD 4333214", "rev-vdW-DF2": 133.9, "r²SCAN-D4": 115.0, "r²SCAN+rVV10": 135.7, "PBE0-D4": 109.8}], "agreement": {"margin": 2.0, "all methods": {"on_each_member's_sign": {"agree": 2, "disagree": 0}, "on_each_pair's_order": {"agree": 0, "disagree": 0, "too_close_to_tell": 1}}, "r²SCAN-D4 against rev-vdW-DF2": {"on_each_member's_sign": {"agree": 2, "disagree": 0}, "on_each_pair's_order": {"agree": 0, "disagree": 0, "too_close_to_tell": 1}, "mean_difference": -18.7, "mean_absolute_difference_as_percent_of_the_mean_size": 14.1, "mean_absolute_difference_in_changes_between_members_as_percent_of_their_mean_size": 16.7}, "r²SCAN+rVV10 against rev-vdW-DF2": {"on_each_member's_sign": {"agree": 2, "disagree": 0}, "on_each_pair's_order": {"agree": 1, "disagree": 0}, "mean_difference": 1.6, "mean_absolute_difference_as_percent_of_the_mean_size": 1.2, "mean_absolute_difference_in_changes_between_members_as_percent_of_their_mean_size": 16.7}, "PBE0-D4 against rev-vdW-DF2": {"on_each_member's_sign": {"agree": 2, "disagree": 0}, "on_each_pair's_order": {"agree": 0, "disagree": 0, "too_close_to_tell": 1}, "mean_difference": -23.9, "mean_absolute_difference_as_percent_of_the_mean_size": 18.0, "mean_absolute_difference_in_changes_between_members_as_percent_of_their_mean_size": 16.7}}}]}